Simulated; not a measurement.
{"series": "The ions of M(NH2)(OiPr)2, in the gas", "what_changes": "the central atom, M", "about": "These values are gathered from the members' own records, and the series may have further members that aren't given here. A pair of members is compared in the methods that have both. The methods disagree on it if two put it in opposite orders, each by more than any stated margin, and it's otherwise too close to tell if one is within that margin. Signs are counted likewise. A percentage is null where the mean size is within the margin. Agreement between methods doesn't show that they're right.", "quantities": [{"quantity": "the vertical ionisation energy, in eV", "methods_and_checks": ["Single points in PySCF, in a triple-zeta basis with diffuse functions (quadruple zeta for CCSD(T)), on ωB97X-D3(BJ) structures, with a shared spin–orbit shift and, unless the value is vertical, zero-point energy. A member may never have been made. The check that follows covers only the members that are marked as within it. On 24 measured vertical ionisation energies of transition metals' compounds (d⁰ and d¹⁰ halides and oxides, metallocenes and two carbonyls), ωB97M-V is off by a mean of 0.22 eV (2.3%), which passes the limit of 5% that was set beforehand, as do its trends."], "members": [{"member": "Sc(NH2)(OiPr)2", "ωB97M-V": 8.86, "PBE0-D3(BJ)": 8.58, "r²SCAN-D4": 8.25, "B2GP-PLYP-D3(BJ)": 8.76}, {"member": "Y(NH2)(OiPr)2", "ωB97M-V": 8.69, "PBE0-D3(BJ)": 8.32, "r²SCAN-D4": 7.95, "B2GP-PLYP-D3(BJ)": 8.6}, {"member": "La(NH2)(OiPr)2", "ωB97M-V": 8.36, "PBE0-D3(BJ)": 8.0, "r²SCAN-D4": 7.64, "B2GP-PLYP-D3(BJ)": 8.28}], "agreement": {"margin": 0.05, "all methods": {"on_each_member's_sign": {"agree": 3, "disagree": 0}, "on_each_pair's_order": {"agree": 3, "disagree": 0}}, "PBE0-D3(BJ) against ωB97M-V": {"on_each_member's_sign": {"agree": 3, "disagree": 0}, "on_each_pair's_order": {"agree": 3, "disagree": 0}, "mean_difference": -0.337, "mean_absolute_difference_as_percent_of_the_mean_size": 3.9, "mean_absolute_difference_in_changes_between_members_as_percent_of_their_mean_size": 18.0}, "r²SCAN-D4 against ωB97M-V": {"on_each_member's_sign": {"agree": 3, "disagree": 0}, "on_each_pair's_order": {"agree": 3, "disagree": 0}, "mean_difference": -0.69, "mean_absolute_difference_as_percent_of_the_mean_size": 8.0, "mean_absolute_difference_in_changes_between_members_as_percent_of_their_mean_size": 26.0}, "B2GP-PLYP-D3(BJ) against ωB97M-V": {"on_each_member's_sign": {"agree": 3, "disagree": 0}, "on_each_pair's_order": {"agree": 3, "disagree": 0}, "mean_difference": -0.09, "mean_absolute_difference_as_percent_of_the_mean_size": 1.0, "mean_absolute_difference_in_changes_between_members_as_percent_of_their_mean_size": 4.0}}}, {"quantity": "the adiabatic ionisation energy, in eV", "methods_and_checks": ["Single points in PySCF, in a triple-zeta basis with diffuse functions (quadruple zeta for CCSD(T)), on ωB97X-D3(BJ) structures, with a shared spin–orbit shift and, unless the value is vertical, zero-point energy. A member may never have been made. Each ion has the lowest form that any start reached. Other isomers weren't searched for, and may lie lower. The check that follows covers only the members that are marked as within it. On 23 measured adiabatic ionisation energies of transition metals' compounds (small oxides, carbonyls, Cp compounds and three monofluorides), ωB97M-V is off by a mean of 0.22 eV (2.9%), which passes the limit of 5% that was set beforehand, as do its trends."], "members": [{"member": "Sc(NH2)(OiPr)2", "ωB97M-V": 8.16, "PBE0-D3(BJ)": 8.02, "r²SCAN-D4": 7.91, "B2GP-PLYP-D3(BJ)": 8.09}, {"member": "Y(NH2)(OiPr)2", "ωB97M-V": 7.94, "PBE0-D3(BJ)": 7.78, "r²SCAN-D4": 7.65, "B2GP-PLYP-D3(BJ)": 7.86}, {"member": "La(NH2)(OiPr)2", "ωB97M-V": 7.43, "PBE0-D3(BJ)": 7.29, "r²SCAN-D4": 7.18, "B2GP-PLYP-D3(BJ)": 7.36}], "agreement": {"margin": 0.05, "all methods": {"on_each_member's_sign": {"agree": 3, "disagree": 0}, "on_each_pair's_order": {"agree": 3, "disagree": 0}}, "PBE0-D3(BJ) against ωB97M-V": {"on_each_member's_sign": {"agree": 3, "disagree": 0}, "on_each_pair's_order": {"agree": 3, "disagree": 0}, "mean_difference": -0.147, "mean_absolute_difference_as_percent_of_the_mean_size": 1.9, "mean_absolute_difference_in_changes_between_members_as_percent_of_their_mean_size": 2.7}, "r²SCAN-D4 against ωB97M-V": {"on_each_member's_sign": {"agree": 3, "disagree": 0}, "on_each_pair's_order": {"agree": 3, "disagree": 0}, "mean_difference": -0.263, "mean_absolute_difference_as_percent_of_the_mean_size": 3.4, "mean_absolute_difference_in_changes_between_members_as_percent_of_their_mean_size": 5.5}, "B2GP-PLYP-D3(BJ) against ωB97M-V": {"on_each_member's_sign": {"agree": 3, "disagree": 0}, "on_each_pair's_order": {"agree": 3, "disagree": 0}, "mean_difference": -0.0733, "mean_absolute_difference_as_percent_of_the_mean_size": 0.9, "mean_absolute_difference_in_changes_between_members_as_percent_of_their_mean_size": 1.4}}}, {"quantity": "the adiabatic electron affinity, in eV", "methods_and_checks": ["Single points in PySCF, in a triple-zeta basis with diffuse functions (quadruple zeta for CCSD(T)), on ωB97X-D3(BJ) structures, with a shared spin–orbit shift and, unless the value is vertical, zero-point energy. A member may never have been made. Each ion has the lowest form that any start reached. Other isomers weren't searched for, and may lie lower. The check that follows covers only the members that are marked as within it. On 36 measured adiabatic electron affinities of transition metals' compounds (mostly oxides and carbonyls, with only two halides), ωB97M-V is off by a mean of 0.20 eV (9.8%), which passes the limit of 12% that was set beforehand, as do its trends."], "members": [{"member": "Sc(NH2)(OiPr)2", "ωB97M-V": 0.15, "PBE0-D3(BJ)": 0.3, "r²SCAN-D4": 0.36, "B2GP-PLYP-D3(BJ)": 0.21}, {"member": "Y(NH2)(OiPr)2", "ωB97M-V": 0.3, "PBE0-D3(BJ)": 0.47, "r²SCAN-D4": 0.52, "B2GP-PLYP-D3(BJ)": 0.4}, {"member": "La(NH2)(OiPr)2", "ωB97M-V": 0.31, "PBE0-D3(BJ)": 0.46, "r²SCAN-D4": 0.48, "B2GP-PLYP-D3(BJ)": 0.42}], "agreement": {"margin": 0.05, "all methods": {"on_each_member's_sign": {"agree": 3, "disagree": 0}, "on_each_pair's_order": {"agree": 2, "disagree": 0, "too_close_to_tell": 1}}, "PBE0-D3(BJ) against ωB97M-V": {"on_each_member's_sign": {"agree": 3, "disagree": 0}, "on_each_pair's_order": {"agree": 2, "disagree": 0, "too_close_to_tell": 1}, "mean_difference": 0.157, "mean_absolute_difference_as_percent_of_the_mean_size": 61.8, "mean_absolute_difference_in_changes_between_members_as_percent_of_their_mean_size": 12.5}, "r²SCAN-D4 against ωB97M-V": {"on_each_member's_sign": {"agree": 3, "disagree": 0}, "on_each_pair's_order": {"agree": 2, "disagree": 0, "too_close_to_tell": 1}, "mean_difference": 0.2, "mean_absolute_difference_as_percent_of_the_mean_size": 78.9, "mean_absolute_difference_in_changes_between_members_as_percent_of_their_mean_size": 31.3}, "B2GP-PLYP-D3(BJ) against ωB97M-V": {"on_each_member's_sign": {"agree": 3, "disagree": 0}, "on_each_pair's_order": {"agree": 2, "disagree": 0, "too_close_to_tell": 1}, "mean_difference": 0.09, "mean_absolute_difference_as_percent_of_the_mean_size": 35.5, "mean_absolute_difference_in_changes_between_members_as_percent_of_their_mean_size": 31.2}}}, {"quantity": "the peak of the total cross section for ionisation by electrons, in Å²", "methods_and_checks": ["The binary-encounter-Bethe (BEB) model, on PySCF's Hartree–Fock orbitals with its threshold moved to DFT's ionisation energy, or on G₀W₀'s levels from ωB97X-D3(BJ). Both have core potentials beyond Ne. On 1 measured peak cross section of a transition metal's compound, BEB on Hartree–Fock's levels is off by 0.30 Å² (2.0%), but that is too few to judge."], "members": [{"member": "Sc(NH2)(OiPr)2", "BEB on Hartree–Fock's levels": 24.6, "BEB on G₀W₀'s levels": 28.3}, {"member": "Y(NH2)(OiPr)2", "BEB on Hartree–Fock's levels": 25.6, "BEB on G₀W₀'s levels": 29.4}, {"member": "La(NH2)(OiPr)2", "BEB on Hartree–Fock's levels": 27.0, "BEB on G₀W₀'s levels": 31.1}], "agreement": {"BEB on G₀W₀'s levels against BEB on Hartree–Fock's levels": {"on_each_member's_sign": {"agree": 3, "disagree": 0}, "on_each_pair's_order": {"agree": 3, "disagree": 0}, "mean_difference": 3.87, "mean_absolute_difference_as_percent_of_the_mean_size": 15.0, "mean_absolute_difference_in_changes_between_members_as_percent_of_their_mean_size": 16.7}}}, {"quantity": "the mean static electronic polarisability, in Å³", "methods_and_checks": ["ωB97M-V without its VV10 term, in PySCF, with all electrons in x2c-TZVPPall and diffuse functions. The polarisability is the electronic part alone, from the dipole in small static fields. The check that follows covers only the members that are marked as within it. On 16 measured polarisabilities (of hydrides, halides, three metallocenes and OsO4), ωB97M-V is off by a mean of 0.31 Å³ (3.6%), which passes the limit of 6% that was set beforehand, as do its trends."], "members": [{"member": "Sc(NH2)(OiPr)2", "ωB97M-V": 19.4}, {"member": "Y(NH2)(OiPr)2", "ωB97M-V": 20.1}, {"member": "La(NH2)(OiPr)2", "ωB97M-V": 21.1}]}]}